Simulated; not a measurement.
{"formula": "TaSbO5", "space_group": "C2/c", "property": "Seebeck coefficient against doping and temperature", "of": {"carriers": "holes"}, "method": {"name": "Boltzmann equation at a constant relaxation time, on r²SCAN's bands with spin–orbit coupling", "program": "The DFT code and BoltzTraP2 26.3.1", "known_error": "In our only tests with gaps over 1 eV in r²SCAN, on three oxides and TiCoSb, whose gaps reach 2.2 eV, it fell short of all 14 measured coefficients, typically by a third."}, "notes": ["BoltzTraP2 interpolated the bands from 271 k-points that symmetry leaves distinct, and misses further points near the edges by about 1 meV.", "Each mass is that of one parabolic band with as many holes and the same conductivity or Seebeck coefficient.", "The values without an axis are for grains of all orientations side by side. In so low a symmetry the axes are the conductivity's principal ones, which are found anew at each doping and temperature.", "While one sign of carrier conducts, the coefficient depends on how the relaxation time changes with energy, and not on its length. The second set of values has scattering in proportion to the density of states, which in doped crystals missed measurements by more, nearly always falling short, and sometimes had the wrong sign.", "Doping only moves the Fermi level in the static crystal's bands, which is crude at 10²¹ per cm³. Phonon drag and polarons are left out, and whether the crystal can be so doped or so heated isn't calculated.", "The remaining notes are on the crystal's structure and ground state.", "In a wide-gap oxide of Ti, V, Nb, Ta, Mo or W, the gap in r²SCAN is typically 0 to 15% below the measured edge of absorption, by our tests."], "caution": "Some of these results are doubtful; see the notes after them.", "values": {"net_doping_per_cm3": [1e+18, 1e+19, 1e+20, 1e+21], "seebeck_coefficient_microvolt_per_K": {"300 K": [585, 387, 199, 67], "600 K": [686, 489, 295, 132], "900 K": [754, 556, 360, 182]}, "seebeck_coefficient_with_scattering_by_density_of_states_microvolt_per_K": {"300 K": [530, 334, 152, 10], "600 K": [618, 420, 225, 52], "900 K": [673, 475, 279, 98]}, "seebeck_coefficient_by_axis_microvolt_per_K": {"best conducting": {"300 K": [588, 391, 203, 72], "600 K": [695, 497, 303, 144], "900 K": [766, 568, 372, 195]}, "second": {"300 K": [582, 385, 196, 64], "600 K": [679, 481, 287, 122], "900 K": [744, 545, 349, 171]}, "third": {"300 K": [582, 385, 196, 63], "600 K": [680, 482, 288, 119], "900 K": [742, 543, 347, 165]}}, "conductivity_over_relaxation_time_1e18_per_ohm_m_s": {"300 K": [0.015, 0.15, 1.5, 13], "600 K": [0.013, 0.13, 1.3, 11], "900 K": [0.011, 0.11, 1.1, 9.6]}, "conductivity_over_relaxation_time_by_axis_1e18_per_ohm_m_s": {"best conducting": {"300 K": [0.019, 0.19, 1.9, 18], "600 K": [0.018, 0.18, 1.8, 16], "900 K": [0.016, 0.16, 1.6, 14]}, "second": {"300 K": [0.018, 0.18, 1.7, 15], "600 K": [0.015, 0.15, 1.5, 12], "900 K": [0.012, 0.12, 1.2, 10]}, "third": {"300 K": [0.0072, 0.072, 0.7, 5.9], "600 K": [0.0062, 0.062, 0.61, 5.0], "900 K": [0.005, 0.049, 0.49, 4.1]}}, "fermi_level_below_the_valence_band_top_eV": {"300 K": [-0.11, -0.05, 0.02, 0.16], "600 K": [-0.28, -0.16, -0.04, 0.13], "900 K": [-0.48, -0.31, -0.12, 0.09]}, "conductivity_mass_in_electron_masses": {"300 K": [1.9, 1.9, 1.9, 2.2], "600 K": [2.1, 2.1, 2.2, 2.5], "900 K": [2.6, 2.6, 2.6, 2.9]}, "seebeck_mass_in_electron_masses": {"300 K": [2.0, 2.0, 2.0, 2.3], "600 K": [2.2, 2.2, 2.3, 2.6], "900 K": [2.5, 2.5, 2.5, 2.7]}, "highest_power_factor_over_relaxation_time_1e10_W_per_m_K2_s": {"300 K": 6.5, "600 K": 19, "900 K": 32}, "doping_at_that_power_factor_per_cm3": {"300 K": 3e+20, "600 K": 1e+21, "900 K": 1e+21}, "seebeck_coefficient_at_that_power_factor_microvolt_per_K": {"300 K": 127, "600 K": 132, "900 K": 182}, "gap_of_these_bands_eV": 3.25}, "structure": {"cell": {"a": 8.423, "b": 6.19, "c": 7.207, "beta": 115}, "sites": [["Ta", "4e", 0, 0.4673, 0.25], ["Sb", "4a", 0, 0, 0], ["O", "4e", 0, 0.1252, 0.25], ["O", "8f", 0.0129, 0.313, 0.9568], ["O", "8f", 0.2483, 0.4683, 0.3666]], "relaxed_in": "r²SCAN", "starting_structure": "a calculated one from the Alexandria database"}, "ground_state": {"method": "r²SCAN", "program": "dft", "energy_above_hull_meV_per_atom": 13, "magnetic_order": "none"}, "notes_on_the_results": {"notes": ["The bands have a gap of 3.25 eV, against a gap of 3.27 eV without spin–orbit coupling.", "Within 0.3 eV of their top, the valence bands have maxima at Γ (one valley) and at the zone-boundary point k = (0.5, 0.5, 0) (2 valleys, 0.20 eV lower). Here k is in the reciprocal axes of the conventional cell. Valleys with a barrier of under 15 meV between them count as one.", "The highest power factor is sought among the dopings of 10¹⁷ to 10²¹ per cm³ that give the coefficient the carriers' own sign, and leave the Fermi level within 0.5 eV of the gap. At 600 and 900 K it is still rising at one of those limits.", "The remaining notes are on the crystal's structure and ground state.", "The crystal lies 13 meV per atom above another structure of this formula, one from our own calculations in space group Cc."]}, "run_times": {"this_property": ["r²SCAN+SOC single point with band energies, 3 runs (14 atoms, 60 k-points): from 17 s (bands at 72 k-points) to 31 s (bands at 160 k-points) on 16 vCPUs (AMD EPYC), summing to 66 s.", "BoltzTraP2, band interpolation and Boltzmann transport (14 atoms, 10 bands, 271 irreducible k-points): 7 s on 4 vCPUs (AMD EPYC).", "BoltzTraP2, band interpolation and search for valleys (14 atoms, 10 bands, 271 irreducible k-points): 4 s on 4 vCPUs (AMD EPYC).", "Together these used 18 vCPU-minutes."]}}